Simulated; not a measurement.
{"material": "TaN on InAs(001)", "family": "semiconductors under one contact", "design": {"semiconductor": "InAs", "face": "(001)", "contact": "TaN"}, "name": "TaN on InAs(001)", "semiconductor": "InAs", "semiconductor_face": "(001)", "contact": "TaN", "contact_structure": "rock salt", "contact_space_group": "Fm-3m", "spin": "none, so any magnetic order is left out", "terminating_element": null, "segregated_element": null, "method": "Periodic cells of alternating semiconductor and contact, each with two interfaces and its own orientation of the contact, which takes the strain. The learned potential PET-MAD chose each cell's endings and arrangement. Our DFT code then relaxed all but the semiconductor's middle in r²SCAN (PAW, 480 eV). A barrier joins r²SCAN's Fermi level to the bulk's HSE06 band edges through the electrostatic potential in that middle, with spin–orbit coupling in the valence edge. It and the interface energy are means of the cell's two interfaces. The interface energy is against the bulk semiconductor and a bulk supercell of the strained contact that is free to distort, at the chemical potentials given, which are in the middle of any range that is left free, and against the pure element for any added atoms. That supercell has the area in which the cell was searched, and is at least 8 Å thick. The interface energy with no reservoir has each cell at the potentials that favour it least, of those that the two crystals allow. A relaxation has settled once its forces are under 0.12 eV/Å and the next step promises under 0.03 eV, or once they are under 0.35 eV/Å and two steps have gained under 0.03 eV.", "check_against_measurements": {"summary": "The calculated electron barriers were compared with 84 published values, for cleanly laid metals and a few silicides on 16 semiconductors, and their difference between two semiconductors under one contact was 0.42 eV off (root mean square), or 0.38 eV without two partly finished cases. Diamond, SiC, GaN and ZnO were then set aside, as their barriers had been 0.6 to 1.2 eV off in separate checks of changing the contact, and on the other eleven it was 0.30 eV off, against 0.58 eV for predicting none, with barriers that were 0.16 eV too low on average, and nearly 0.4 eV on ZnS, ZnTe and CdTe. The difference between two contacts on one III–V crystal was worse than predicting none, and so was that between two nitrides or other such compounds on Si or Ge. On Ge, counting a later comparison, six of the seven contacts that were calculated under 0.35 eV measure 0.49 to 0.60. The ordered alloys, InAs, GaSb, AlSb, AlP, BP, BAs, BeTe, CdSe, the polar faces of CdS, compound contacts on any of these but Si and Ge, hole barriers, interface energies and the effect of changing the face are unchecked.", "properties": {"electron barrier": {"bar": "missed, with an error in a change of 0.42 eV, against a bar of 0.40 and 1.50 for predicting no change, once two partly finished cases are counted", "least_change_taken_as_resolved": "0.45 eV"}}, "failed": {"a barrier's change between two contacts on one III–V crystal": "an error in a change of 0.22 eV, against a bar of 0.40 and 0.17 for predicting no change", "a barrier's change between two nitrides or other such compounds on Si or Ge": "an error in a change of 0.36 eV, against a bar of 0.40 and 0.26 for predicting no change"}}, "notes": ["arsenic's chemical potential is against its layers as r²SCAN relaxed them, which lie much further apart than in grey arsenic", "every interface is clean and at 0 K; the search lets the outer 3 to 4 Å of each crystal mix, which for a reactive metal can take up most or all of the contact, as that may be only 11 Å thick", "the search is short and can miss the lowest arrangement, and the barriers have no image lowering or band bending", "the k-mesh is shifted to leave out the zone's centre, so states at a band's very edge aren't sampled; a negative barrier means that the Fermi level lies in the band, and its size is rough", "VASP supplied the band edges' small steps from the k-mesh to the true extrema, and the spin–orbit shift"], "caution": "Some of these results are doubtful; see the notes after them.", "electron_barrier_eV": -0.07, "hole_barrier_eV": 0.32, "hse06_band_gap_eV": 0.25, "interface_energy_J_per_m2": 0.65, "interface_energy_with_no_reservoir_J_per_m2": 1.18, "values_are": "means over the cells", "cells_without_a_result": 0, "barrier_standard_error_eV": 0.1, "barrier_standard_error_is": "from the 0.14 eV by which such a contact's cells usually scatter", "chemical_potentials_against_the_elements_eV": {"In": -0.39, "As": -0.39, "Ta": -0.96, "N": -0.96}, "cells": [{"contact_face": "(100)", "contact_strains_percent": [-1.8, -1.8], "area_angstrom2": 37.3, "formula": "As18In16N24Ta22", "electron_barrier_eV": -0.06, "hole_barrier_eV": 0.3, "interface_energy_J_per_m2": 0.5, "k_mesh": [4, 4, 1], "largest_force_eV_per_angstrom": 0.108, "relaxation_settled": true, "thickest_mixed_layer_angstrom": 0.0, "contact_atoms": 46, "contact_atoms_over_3.6_angstrom_from_the_semiconductors": 32, "structure_from_the_learned_potential": {"lattice_angstrom": [[4.319, 4.319, 0.0], [-4.319, 4.319, 0.0], [-0.57, -1.573, 40.589]], "species": ["N", "N", "N", "Ta", "N", "Ta", "Ta", "Ta", "N", "N", "Ta", "N", "Ta", "N", "Ta", "As", "As", "In", "In", "As", "As", "In", "In", "As", "As", "In", "In", "As", "As", "In", "In", "As", "As", "In", "In", "As", "As", "In", "In", "As", "As", "In", "In", "As", "As", "In", "In", "As", "As", "Ta", "N", "Ta", "Ta", "N", "N", "N", "N", "Ta", "Ta", "Ta", "Ta", "N", "N", "N", "N", "N", "N", "N", "Ta", "Ta", "Ta", "Ta", "N", "N", "N", "N", "Ta", "Ta", "Ta", "Ta"], "cartesian_positions_angstrom": [[-1.596, 4.358, -17.848], [0.705, 6.534, -17.802], [0.675, 2.233, -17.731], [0.567, 4.411, -17.581], [2.711, 4.35, -17.794], [-1.472, 6.525, -17.53], [-3.771, 4.353, -17.499], [-1.492, 2.138, -17.49], [0.4, 4.324, -15.62], [-1.536, 2.391, -15.513], [0.511, 6.612, -15.464], [-1.57, 6.332, -15.398], [0.692, 1.965, -15.432], [-3.472, 4.298, -15.306], [-1.279, 4.274, -14.637], [-0.058, 2.472, -12.955], [-0.043, 6.149, -12.941], [2.127, 2.282, -11.447], [2.107, 6.348, -11.428], [-2.197, 4.317, -10.028], [2.214, 4.309, -9.806], [-0.056, 4.316, -8.434], [-4.236, 4.315, -8.347], [0.0, 2.176, -6.875], [0.001, 6.454, -6.874], [-2.16, 2.16, -5.344], [2.16, 2.16, -5.344], [-2.16, 4.319, -3.818], [2.16, 4.319, -3.818], [4.319, 4.319, -2.29], [0.0, 4.319, -2.29], [0.0, 2.16, -0.764], [0.0, 6.478, -0.764], [-2.16, 2.16, 0.764], [2.16, 2.16, 0.764], [-2.16, 4.319, 2.29], [2.16, 4.319, 2.29], [4.319, 4.319, 3.818], [0.0, 4.319, 3.818], [0.0, 2.16, 5.344], [0.0, 6.478, 5.344], [2.159, 6.424, 6.882], [-2.161, 6.564, 6.837], [-2.163, 4.365, 8.276], [2.164, 4.292, 8.499], [-0.125, 4.275, 9.898], [-4.189, 4.293, 9.917], [-0.33, 2.124, 11.41], [0.321, 6.426, 11.427], [2.126, 5.208, 13.103], [2.149, 3.009, 13.776], [-0.187, 7.183, 13.906], [0.142, 2.676, 13.94], [-0.138, 0.595, 13.873], [0.246, 4.95, 13.99], [-2.147, 2.566, 14.09], [-2.118, 4.881, 16.269], [2.196, 2.716, 15.972], [-0.006, 4.993, 15.958], [0.062, 0.697, 16.004], [-2.061, 2.735, 16.052], [0.08, 7.164, 16.21], [0.061, 2.876, 16.273], [2.206, 4.893, 16.328], [0.046, 5.039, 18.27], [2.216, 2.712, 18.226], [-2.105, 2.714, 18.29], [0.054, 0.717, 18.259], [2.214, 4.882, 18.514], [0.052, 7.182, 18.552], [0.056, 2.875, 18.543], [-2.105, 4.883, 18.526], [-0.027, 2.79, 20.762], [-2.024, 4.953, 20.81], [2.302, 4.951, 20.811], [-0.026, 7.113, 20.831], [2.149, 2.788, 20.537], [0.137, 4.956, 20.521], [0.125, 0.631, 20.513], [-2.178, 2.784, 20.553]]}, "structure_relaxed_in_r2scan": {"lattice_angstrom": [[4.319, 4.319, 0.0], [-4.319, 4.319, 0.0], [-0.666, -1.515, 40.737]], "species": ["N", "N", "N", "Ta", "N", "Ta", "Ta", "Ta", "N", "N", "Ta", "N", "Ta", "N", "Ta", "As", "As", "In", "In", "As", "As", "In", "In", "As", "As", "In", "In", "As", "As", "In", "In", "As", "As", "In", "In", "As", "As", "In", "In", "As", "As", "In", "In", "As", "As", "In", "In", "As", "As", "Ta", "N", "Ta", "Ta", "N", "N", "N", "N", "Ta", "Ta", "Ta", "Ta", "N", "N", "N", "N", "N", "N", "N", "Ta", "Ta", "Ta", "Ta", "N", "N", "N", "N", "Ta", "Ta", "Ta", "Ta"], "cartesian_positions_angstrom": [[-1.513, 4.332, -17.839], [0.676, 6.475, -17.865], [0.678, 2.167, -17.844], [0.69, 4.331, -17.529], [2.803, 4.322, -17.824], [-1.488, 6.516, -17.48], [-3.69, 4.319, -17.498], [-1.494, 2.12, -17.487], [0.439, 4.32, -15.564], [-1.503, 2.395, -15.475], [0.601, 6.615, -15.462], [-1.51, 6.253, -15.469], [0.596, 2.011, -15.458], [-3.397, 4.318, -15.364], [-1.253, 4.32, -14.591], [-0.063, 2.459, -12.93], [-0.057, 6.177, -12.932], [2.109, 2.328, -11.433], [2.109, 6.308, -11.426], [-2.202, 4.319, -10.042], [2.208, 4.316, -9.749], [-0.077, 4.318, -8.43], [-4.22, 4.318, -8.34], [-0.0, 2.18, -6.865], [-0.0, 6.457, -6.864], [-2.16, 2.16, -5.344], [2.16, 2.16, -5.344], [-2.16, 4.319, -3.818], [2.16, 4.319, -3.818], [4.319, 4.319, -2.29], [0.0, 4.319, -2.29], [0.0, 2.16, -0.764], [0.0, 6.478, -0.764], [-2.16, 2.16, 0.764], [2.16, 2.16, 0.764], [-2.16, 4.319, 2.29], [2.16, 4.319, 2.29], [4.319, 4.319, 3.818], [0.0, 4.319, 3.818], [0.0, 2.16, 5.344], [0.0, 6.478, 5.344], [2.16, 6.403, 6.888], [-2.16, 6.579, 6.842], [-2.158, 4.36, 8.23], [2.16, 4.289, 8.524], [-0.169, 4.267, 9.912], [-4.149, 4.267, 9.909], [-0.298, 2.096, 11.412], [0.3, 6.418, 11.414], [2.164, 5.222, 13.072], [2.161, 3.078, 13.845], [-0.14, 7.073, 13.942], [0.144, 2.759, 13.94], [-0.232, 0.651, 13.958], [0.232, 4.969, 13.952], [-2.156, 2.596, 14.043], [-2.164, 4.964, 16.292], [2.163, 2.781, 15.977], [-0.036, 4.985, 15.967], [0.038, 0.666, 15.967], [-2.158, 2.851, 16.009], [0.012, 7.156, 16.346], [0.001, 2.832, 16.331], [2.155, 4.967, 16.324], [-0.034, 5.014, 18.29], [2.192, 2.792, 18.246], [-2.112, 2.797, 18.321], [-0.027, 0.698, 18.311], [2.127, 4.94, 18.565], [0.032, 7.177, 18.627], [0.062, 2.869, 18.618], [-2.194, 4.949, 18.597], [-0.044, 2.781, 20.89], [-2.13, 4.988, 20.921], [2.202, 4.992, 20.931], [-0.045, 7.098, 20.96], [2.117, 2.837, 20.623], [0.05, 4.948, 20.593], [0.042, 0.605, 20.599], [-2.222, 2.833, 20.653]]}}, {"contact_face": "(100)", "contact_strains_percent": [-1.8, -1.8], "area_angstrom2": 93.3, "formula": "As47In40N60Ta57", "electron_barrier_eV": -0.09, "hole_barrier_eV": 0.34, "interface_energy_J_per_m2": 0.79, "k_mesh": [4, 4, 1], "largest_force_eV_per_angstrom": 0.245, "relaxation_settled": false, "thickest_mixed_layer_angstrom": 0.0, "contact_atoms": 117, "contact_atoms_over_3.6_angstrom_from_the_semiconductors": 82, "structure_from_the_learned_potential": {"lattice_angstrom": [[4.319, 8.638, 0.0], [-8.638, 4.319, 0.0], [-0.497, -3.798, 40.668]], "species": ["N", "N", "N", "N", "N", "N", "N", "N", "N", "Ta", "Ta", "Ta", "Ta", "Ta", "Ta", "Ta", "Ta", "Ta", "Ta", "N", "Ta", "N", "N", "N", "Ta", "Ta", "Ta", "Ta", "Ta", "N", "Ta", "Ta", "N", "N", "N", "N", "N", "N", "Ta", "As", "As", "As", "As", "As", "As", "In", "In", "In", "In", "In", "As", "As", "As", "As", "As", "In", "In", "In", "In", "In", "As", "As", "As", "As", "As", "In", "In", "In", "In", "In", "As", "As", "As", "As", "As", "In", "In", "In", "In", "In", "As", "As", "As", "As", "As", "In", "In", "In", "In", "In", "As", "As", "As", "As", "As", "In", "In", "In", "In", "In", "As", "As", "As", "As", "As", "In", "In", "In", "In", "In", "As", "As", "As", "As", "As", "In", "In", "In", "In", "In", "As", "As", "As", "As", "As", "As", "Ta", "N", "N", "N", "Ta", "N", "N", "Ta", "Ta", "Ta", "Ta", "N", "Ta", "Ta", "N", "N", "N", "N", "Ta", "Ta", "Ta", "Ta", "Ta", "Ta", "Ta", "Ta", "Ta", "Ta", "N", "N", "N", "N", "N", "N", "N", "N", "N", "N", "N", "N", "N", "N", "N", "N", "N", "N", "N", "N", "Ta", "Ta", "Ta", "Ta", "Ta", "Ta", "Ta", "Ta", "Ta", "Ta", "N", "N", "N", "N", "N", "N", "N", "N", "N", "N", "Ta", "Ta", "Ta", "Ta", "Ta", "Ta", "Ta", "Ta", "Ta", "Ta"], "cartesian_positions_angstrom": [[-4.04, 11.824, -17.839], [-1.068, 11.365, -17.799], [-7.841, 6.291, -17.791], [1.701, 7.924, -17.617], [-4.946, 5.779, -17.589], [1.06, 4.887, -17.634], [-1.485, 8.351, -17.646], [-1.866, 5.432, -17.829], [-2.374, 2.267, -17.87], [-0.089, 6.721, -17.897], [-0.714, 3.522, -17.689], [0.28, 9.617, -17.876], [-5.708, 10.412, -17.763], [-3.28, 7.192, -17.824], [-6.083, 7.63, -17.766], [-2.874, 9.997, -17.752], [3.372, 9.264, -17.549], [-3.6, 4.054, -17.614], [-6.675, 4.488, -17.482], [-4.465, 8.803, -16.99], [1.526, 8.135, -15.507], [-0.589, 3.637, -15.586], [0.238, 9.674, -15.804], [-0.171, 6.637, -15.76], [1.176, 4.978, -15.488], [-1.885, 5.187, -15.682], [-1.505, 8.334, -15.489], [-8.117, 6.194, -15.46], [-3.969, 11.758, -15.495], [-5.795, 10.552, -15.529], [-0.849, 11.466, -15.505], [-4.99, 5.82, -15.442], [-3.148, 7.052, -15.587], [3.255, 9.169, -15.342], [-3.603, 4.132, -15.409], [-6.272, 7.572, -15.489], [-2.668, 10.04, -15.495], [-6.636, 4.489, -15.183], [-4.465, 8.785, -14.879], [0.2, 4.999, -13.005], [-0.128, 8.33, -13.228], [-4.268, 10.746, -13.014], [-4.44, 6.754, -12.998], [0.151, 2.505, -12.854], [-0.184, 10.77, -12.959], [2.17, 6.306, -11.521], [-2.186, 2.21, -11.509], [-2.093, 6.491, -11.668], [-6.408, 6.531, -11.235], [-2.25, 10.765, -11.316], [-2.173, 4.378, -9.993], [2.13, 8.585, -10.078], [2.21, 4.351, -9.749], [-6.494, 4.306, -9.867], [-2.152, 8.545, -9.924], [-0.047, 4.341, -8.385], [-4.3, 4.307, -8.395], [4.242, 8.642, -8.432], [0.034, 8.62, -8.445], [-4.248, 8.621, -8.305], [0.012, 10.77, -6.892], [-4.312, 6.441, -6.845], [-4.312, 10.824, -6.866], [-0.022, 2.158, -6.89], [-0.003, 6.496, -6.869], [2.16, 6.478, -5.344], [-2.16, 2.16, -5.344], [-2.16, 6.478, -5.344], [-2.16, 10.797, -5.344], [-6.478, 6.478, -5.344], [2.16, 8.638, -3.818], [-2.16, 4.319, -3.818], [-2.16, 8.638, -3.818], [-6.478, 4.319, -3.818], [2.16, 4.319, -3.818], [-4.319, 8.638, -2.29], [0.0, 0.0, -2.29], [0.0, 4.319, -2.29], [0.0, 8.638, -2.29], [-4.319, 4.319, -2.29], [-4.319, 10.797, -0.764], [0.0, 2.16, -0.764], [0.0, 6.478, -0.764], [-4.319, 2.16, -0.764], [-4.319, 6.478, -0.764], [-2.16, 6.478, 0.764], [-2.16, 10.797, 0.764], [-6.478, 6.478, 0.764], [2.16, 6.478, 0.764], [-2.16, 2.16, 0.764], [-2.16, 8.638, 2.29], [-6.478, 4.319, 2.29], [2.16, 4.319, 2.29], [2.16, 8.638, 2.29], [-2.16, 4.319, 2.29], [0.0, 4.319, 3.818], [0.0, 8.638, 3.818], [-4.319, 4.319, 3.818], [-4.319, 8.638, 3.818], [4.319, 8.638, 3.818], [0.0, 6.478, 5.344], [-4.319, 2.16, 5.344], [-4.319, 6.478, 5.344], [-4.319, 10.797, 5.344], [0.0, 2.16, 5.344], [-6.491, 6.389, 6.815], [2.167, 6.548, 6.862], [-2.152, 2.15, 6.868], [-2.157, 6.555, 6.89], [-2.167, 10.783, 6.896], [-6.456, 8.592, 8.192], [-2.151, 4.342, 8.346], [-6.595, 4.299, 8.426], [2.252, 8.673, 8.473], [-2.196, 8.678, 8.529], [0.074, 4.232, 9.718], [-4.35, 4.415, 9.762], [-4.495, 8.626, 9.938], [0.066, 8.659, 9.945], [-4.311, 12.807, 10.246], [0.418, 6.332, 11.304], [-4.351, 2.353, 11.404], [-4.349, 6.452, 11.457], [2.922, 6.224, 11.449], [0.389, 2.277, 11.492], [-2.446, 10.977, 11.771], [-6.223, 6.749, 13.333], [-1.916, 4.608, 13.872], [-1.557, 7.609, 13.843], [-5.044, 5.011, 14.046], [-0.284, 6.078, 13.909], [-4.565, 8.087, 13.857], [1.161, 4.134, 14.033], [-5.677, 9.881, 13.997], [-0.526, 2.823, 13.937], [-3.354, 6.345, 13.974], [-3.736, 3.09, 13.943], [-7.85, 5.541, 14.146], [-2.687, 9.352, 14.075], [-6.813, 3.776, 14.04], [-4.095, 11.138, 14.095], [-2.297, 1.777, 14.087], [-1.078, 10.661, 14.268], [1.512, 7.012, 14.147], [-1.838, 4.655, 16.148], [-1.554, 7.563, 16.101], [-2.416, 1.543, 16.108], [1.587, 7.297, 16.055], [-4.431, 8.106, 16.067], [-5.051, 4.994, 16.26], [1.065, 4.108, 16.24], [-7.905, 5.516, 16.308], [-4.174, 11.018, 16.192], [-0.949, 10.684, 16.339], [3.295, 8.524, 16.382], [-0.104, 5.945, 16.047], [-2.697, 9.419, 16.374], [0.21, 8.888, 16.346], [-6.773, 3.66, 16.178], [-3.581, 3.408, 16.067], [-5.889, 9.727, 16.326], [-0.681, 2.818, 16.084], [-3.308, 6.259, 16.255], [-6.153, 6.826, 16.107], [1.178, 4.223, 18.594], [-8.052, 5.402, 18.634], [-3.983, 11.16, 18.413], [-4.612, 8.014, 18.291], [-1.997, 4.574, 18.52], [-2.279, 1.642, 18.388], [1.461, 7.121, 18.323], [-4.853, 5.12, 18.55], [-1.11, 10.604, 18.676], [-1.378, 7.685, 18.362], [-3.711, 3.278, 18.289], [0.321, 8.956, 18.57], [-0.252, 5.822, 18.224], [-0.56, 2.927, 18.28], [-6.583, 3.794, 18.363], [-2.85, 9.302, 18.615], [-3.148, 6.436, 18.466], [3.182, 8.443, 18.594], [-5.735, 9.844, 18.559], [-6.33, 6.704, 18.326], [-0.712, 2.82, 20.474], [3.367, 8.539, 20.822], [-5.896, 9.728, 20.841], [-6.175, 6.842, 20.569], [-3.584, 3.321, 20.53], [0.134, 8.853, 20.824], [-0.168, 5.951, 20.448], [-6.75, 3.697, 20.6], [-2.734, 9.42, 20.932], [-3.274, 6.292, 20.675], [-1.001, 10.705, 20.888], [-1.59, 7.604, 20.584], [-1.884, 4.624, 20.802], [-2.422, 1.481, 20.597], [-4.158, 11.02, 20.617], [-4.45, 8.12, 20.556], [-4.986, 5.008, 20.744], [1.589, 7.238, 20.582], [1.013, 4.136, 20.813], [-7.891, 5.545, 20.838]]}, "structure_relaxed_in_r2scan": {"lattice_angstrom": [[4.319, 8.638, 0.0], [-8.638, 4.319, 0.0], [-0.62, -3.592, 40.732]], "species": ["N", "N", "N", "N", "N", "N", "N", "N", "N", "Ta", "Ta", "Ta", "Ta", "Ta", "Ta", "Ta", "Ta", "Ta", "Ta", "N", "Ta", "N", "N", "N", "Ta", "Ta", "Ta", "Ta", "Ta", "N", "Ta", "Ta", "N", "N", "N", "N", "N", "N", "Ta", "As", "As", "As", "As", "As", "As", "In", "In", "In", "In", "In", "As", "As", "As", "As", "As", "In", "In", "In", "In", "In", "As", "As", "As", "As", "As", "In", "In", "In", "In", "In", "As", "As", "As", "As", "As", "In", "In", "In", "In", "In", "As", "As", "As", "As", "As", "In", "In", "In", "In", "In", "As", "As", "As", "As", "As", "In", "In", "In", "In", "In", "As", "As", "As", "As", "As", "In", "In", "In", "In", "In", "As", "As", "As", "As", "As", "In", "In", "In", "In", "In", "As", "As", "As", "As", "As", "As", "Ta", "N", "N", "N", "Ta", "N", "N", "Ta", "Ta", "Ta", "Ta", "N", "Ta", "Ta", "N", "N", "N", "N", "Ta", "Ta", "Ta", "Ta", "Ta", "Ta", "Ta", "Ta", "Ta", "Ta", "N", "N", "N", "N", "N", "N", "N", "N", "N", "N", "N", "N", "N", "N", "N", "N", "N", "N", "N", "N", "Ta", "Ta", "Ta", "Ta", "Ta", "Ta", "Ta", "Ta", "Ta", "Ta", "N", "N", "N", "N", "N", "N", "N", "N", "N", "N", "Ta", "Ta", "Ta", "Ta", "Ta", "Ta", "Ta", "Ta", "Ta", "Ta"], "cartesian_positions_angstrom": [[-3.962, 11.749, -17.851], [-0.966, 11.222, -17.854], [-7.745, 6.147, -17.819], [1.764, 7.732, -17.636], [-4.784, 5.649, -17.742], [1.207, 4.762, -17.603], [-1.325, 8.295, -17.591], [-1.867, 5.312, -17.656], [-2.231, 2.204, -17.864], [-0.054, 6.522, -17.901], [-0.626, 3.448, -17.692], [0.482, 9.574, -17.773], [-5.566, 10.262, -17.785], [-3.134, 7.116, -17.812], [-5.968, 7.479, -17.761], [-2.776, 9.93, -17.717], [3.459, 9.139, -17.535], [-3.563, 3.916, -17.482], [-6.525, 4.342, -17.437], [-4.364, 8.67, -16.967], [1.639, 8.061, -15.559], [-0.417, 3.486, -15.62], [0.353, 9.579, -15.69], [-0.039, 6.519, -15.779], [1.367, 4.844, -15.487], [-1.737, 4.996, -15.547], [-1.435, 8.213, -15.5], [-8.039, 6.038, -15.473], [-3.83, 11.616, -15.482], [-5.654, 10.436, -15.543], [-0.693, 11.344, -15.459], [-4.909, 5.738, -15.46], [-3.056, 6.928, -15.547], [3.376, 9.059, -15.339], [-3.473, 4.002, -15.295], [-6.159, 7.442, -15.454], [-2.566, 9.929, -15.445], [-6.531, 4.379, -15.13], [-4.336, 8.666, -14.851], [0.096, 4.881, -13.115], [-0.106, 8.162, -13.168], [-4.257, 10.632, -12.996], [-4.426, 6.706, -12.99], [0.127, 2.412, -12.867], [-0.155, 10.614, -12.879], [2.095, 6.364, -11.626], [-2.173, 2.179, -11.49], [-2.097, 6.588, -11.673], [-6.419, 6.542, -11.28], [-2.253, 10.748, -11.295], [-2.164, 4.405, -10.032], [2.136, 8.576, -10.042], [2.178, 4.395, -9.82], [-6.49, 4.322, -9.875], [-2.188, 8.56, -9.854], [-0.051, 4.34, -8.415], [-4.286, 4.315, -8.42], [4.261, 8.649, -8.424], [0.027, 8.627, -8.424], [-4.315, 8.637, -8.313], [0.013, 10.79, -6.89], [-4.32, 6.449, -6.854], [-4.318, 10.83, -6.858], [-0.018, 2.171, -6.89], [-0.002, 6.485, -6.868], [2.16, 6.478, -5.344], [-2.16, 2.16, -5.344], [-2.16, 6.478, -5.344], [-2.16, 10.797, -5.344], [-6.478, 6.478, -5.344], [2.16, 8.638, -3.818], [-2.16, 4.319, -3.818], [-2.16, 8.638, -3.818], [-6.478, 4.319, -3.818], [2.16, 4.319, -3.818], [-4.319, 8.638, -2.29], [0.0, 0.0, -2.29], [0.0, 4.319, -2.29], [0.0, 8.638, -2.29], [-4.319, 4.319, -2.29], [-4.319, 10.797, -0.764], [0.0, 2.16, -0.764], [0.0, 6.478, -0.764], [-4.319, 2.16, -0.764], [-4.319, 6.478, -0.764], [-2.16, 6.478, 0.764], [-2.16, 10.797, 0.764], [-6.478, 6.478, 0.764], [2.16, 6.478, 0.764], [-2.16, 2.16, 0.764], [-2.16, 8.638, 2.29], [-6.478, 4.319, 2.29], [2.16, 4.319, 2.29], [2.16, 8.638, 2.29], [-2.16, 4.319, 2.29], [0.0, 4.319, 3.818], [0.0, 8.638, 3.818], [-4.319, 4.319, 3.818], [-4.319, 8.638, 3.818], [4.319, 8.638, 3.818], [0.0, 6.478, 5.344], [-4.319, 2.16, 5.344], [-4.319, 6.478, 5.344], [-4.319, 10.797, 5.344], [0.0, 2.16, 5.344], [-6.492, 6.378, 6.825], [2.164, 6.536, 6.876], [-2.152, 2.144, 6.875], [-2.156, 6.541, 6.895], [-2.163, 10.786, 6.903], [-6.464, 8.579, 8.202], [-2.146, 4.334, 8.356], [-6.607, 4.299, 8.438], [2.276, 8.668, 8.476], [-2.205, 8.671, 8.52], [0.076, 4.244, 9.768], [-4.353, 4.386, 9.784], [-4.498, 8.658, 9.954], [0.07, 8.65, 9.934], [-4.302, 12.779, 10.309], [0.437, 6.371, 11.297], [-4.368, 2.309, 11.399], [-4.349, 6.458, 11.409], [2.918, 6.235, 11.452], [0.326, 2.255, 11.494], [-2.466, 10.97, 11.772], [-6.243, 6.709, 13.274], [-1.83, 4.622, 13.948], [-1.518, 7.686, 13.764], [-5.063, 5.063, 14.049], [-0.313, 6.161, 13.906], [-4.621, 8.018, 13.808], [1.212, 4.066, 14.061], [-5.643, 9.787, 14.008], [-0.501, 2.805, 13.982], [-3.37, 6.415, 13.944], [-3.714, 3.035, 13.937], [-7.822, 5.543, 14.162], [-2.717, 9.301, 14.064], [-6.847, 3.728, 14.062], [-4.1, 11.144, 14.176], [-2.288, 1.791, 14.126], [-1.073, 10.687, 14.277], [1.557, 6.994, 14.143], [-1.839, 4.701, 16.162], [-1.479, 7.622, 16.016], [-2.416, 1.676, 16.255], [1.499, 7.318, 16.0], [-4.42, 8.142, 16.003], [-5.037, 5.097, 16.247], [1.172, 4.096, 16.295], [-7.897, 5.441, 16.309], [-4.177, 11.145, 16.246], [-0.878, 10.683, 16.337], [3.21, 8.558, 16.409], [-0.07, 5.899, 16.067], [-2.716, 9.444, 16.361], [0.243, 8.918, 16.395], [-6.666, 3.662, 16.166], [-3.61, 3.512, 16.033], [-5.864, 9.835, 16.349], [-0.602, 2.853, 16.092], [-3.243, 6.352, 16.299], [-6.155, 6.815, 16.139], [1.075, 4.266, 18.629], [-8.119, 5.538, 18.694], [-3.956, 11.13, 18.433], [-4.578, 8.08, 18.279], [-2.032, 4.647, 18.72], [-2.363, 1.595, 18.654], [1.453, 7.142, 18.359], [-4.915, 5.127, 18.608], [-1.105, 10.719, 18.592], [-1.474, 7.657, 18.258], [-3.659, 3.315, 18.259], [0.227, 8.906, 18.68], [-0.312, 5.857, 18.247], [-0.718, 2.996, 18.26], [-6.683, 3.931, 18.314], [-2.792, 9.338, 18.652], [-3.224, 6.438, 18.534], [3.217, 8.417, 18.642], [-5.748, 9.857, 18.616], [-6.38, 6.789, 18.35], [-0.655, 2.955, 20.451], [3.3, 8.538, 20.861], [-5.906, 9.85, 20.892], [-6.238, 6.887, 20.623], [-3.697, 3.32, 20.582], [0.233, 9.009, 20.978], [-0.294, 5.959, 20.561], [-6.74, 3.808, 20.651], [-2.845, 9.432, 21.03], [-3.214, 6.394, 20.752], [-1.113, 10.642, 20.722], [-1.533, 7.757, 20.588], [-1.955, 4.584, 20.928], [-2.32, 1.65, 20.857], [-4.118, 11.103, 20.605], [-4.527, 8.198, 20.564], [-4.98, 5.097, 20.864], [1.492, 7.298, 20.61], [0.987, 4.223, 20.925], [-8.004, 5.623, 20.893]]}}], "notes_on_the_results": {"notes": ["in cells 1 and 2 the two interfaces together are rich in the semiconductor's anions, as the search could choose among a face's endings and add atoms; a real contact with fewer to draw on could have another barrier", "the relaxation of cell 2 stopped before it had settled, so those values aren't a fully relaxed interface's", "at this strain the contact's ideal crystal is unstable, and distorts in the cell as it does in the bulk; the interface energy is rough, since a thin film needn't distort just as that bulk does, and each 0.03 eV an atom between them is worth about 0.3 J/m², or 46% of the interface energy", "at electron barriers under 0.11 eV the Fermi level is inside r²SCAN's own conduction band, whose electrons may hold the barrier up", "the search could add or remove atoms at the chemical potentials given, as if from a reservoir, and the interface energy includes what that gained; had the two crystals been their only source, with pure elements left over, the same cells would give 1.18 J/m², or less if those elements reacted in turn"]}, "run_times": ["structure search with the learned potential PET-MAD, 3 runs (80 to 204 atoms): 276 to 629 s each on 16 vCPUs (Intel Xeon).", "r²SCAN relaxation in our DFT code, 2 runs (80 to 204 atoms): 147 to 1,550 s each on 16 vCPUs (AMD EPYC).", "r²SCAN single point in our DFT code (80 atoms): 182 s on 16 vCPUs (AMD EPYC).", "r²SCAN single point in our DFT code (204 atoms): 376 s on 60 vCPUs (AMD EPYC).", "relaxation of the strained bulk contact with the learned potential PET-MAD, 2 runs (2 atoms): 13 to 14 s each on 4 vCPUs (AMD EPYC).", "relaxations of a shaken bulk supercell with the learned potential PET-MAD, 2 runs (32 to 80 atoms): 31 to 63 s each on 16 vCPUs (AMD EPYC).", "r²SCAN relaxation of a bulk supercell of the contact in our DFT code, 2 runs (32 to 80 atoms): 106 to 468 s each on 16 vCPUs (Intel Xeon).", "r²SCAN single point of a bulk supercell of the contact in our DFT code, 4 runs (32 to 80 atoms): 24 to 166 s each on 16 vCPUs (AMD EPYC, Intel Xeon).", "r²SCAN single points of the bulk references in our DFT code (2 atoms): 4 s on 16 vCPUs (AMD EPYC)."]}